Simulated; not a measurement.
{"formula": "C14H8N2O4", "space_group": "Pc", "property": "band gap", "method": {"name": "HSE06, without phonons or spin–orbit coupling, but for the values that name the coupling", "program": "dft", "known_error": ""}, "notes": ["Coordinates of k are in the reciprocal axes of the conventional cell."], "structure": {"cell": {"a": 6.598, "b": 3.601, "c": 23.713, "beta": 101.1}, "sites": [["C", "2a", 0, 0.0423, 0], ["C", "2a", 0.0631, -0.0162, 0.563], ["C", "2a", 0.0983, 0.0889, 0.6793], ["C", "2a", 0.2466, 0.1177, 0.0983], ["C", "2a", 0.262, 0.06, 0.1572], ["C", "2a", 0.3556, 0.1051, 0.3652], ["C", "2a", 0.4424, 0.2537, 0.3214], ["C", "2a", 0.4749, 0.053, 0.4197], ["C", "2a", 0.6518, 0.3395, 0.3332], ["C", "2a", 0.683, 0.1519, 0.4305], ["C", "2a", 0.7317, 0.23, 0.5367], ["C", "2a", 0.7755, 0.2923, 0.3871], ["C", "2a", 0.9005, 0.1371, 0.585], ["C", "2a", 0.9134, 0.1903, 0.6433], ["H", "2a", 0.1133, 0.1304, 0.7252], ["H", "2a", 0.1942, 0.027, 0.357], ["H", "2a", 0.3719, 0.2382, 0.0809], ["H", "2a", 0.3517, 0.3033, 0.279], ["H", "2a", 0.4038, 0.1342, 0.1862], ["H", "2a", 0.4067, 0.0655, 0.9536], ["H", "2a", 0.787, 0.3073, 0.6606], ["H", "2a", 0.9356, 0.3759, 0.3952], ["O", "2a", 0.0906, 0.176, 0.9651], ["O", "2a", 0.5697, 0.3867, 0.5369], ["O", "2a", 0.6306, 0.4081, 0.7429], ["O", "2a", 0.9338, 0.4614, 0.7968], ["N", "2a", 0.7454, 0.4994, 0.2879], ["N", "2a", 0.8, 0.1124, 0.4865]], "relaxed_in": "r²SCAN+rVV10", "starting_structure": "a measured one from the Crystallography Open Database"}, "values": {"band_gap_eV": 2.97, "gap_type": "indirect", "valence_top_at": "zone-boundary point k = (0.5, 0, 0)", "conduction_bottom_at": "zone-boundary point k = (0.5, 0.5, 0)", "least_direct_gap_eV": 3.24, "least_direct_gap_at": "zone-boundary point k = (0.5, 0, 0)", "band_gap_with_spin_orbit_eV": 2.97}, "ground_state": {"method": "r²SCAN+rVV10", "program": "dft", "energy_above_hull_meV_per_atom": 346, "band_gap_eV": 2.18, "magnetic_order": "none"}, "notes_on_the_results": {"notes": ["Spin–orbit coupling doesn't change the gap in r²SCAN on this structure, and so is taken not to change HSE06's."]}, "run_times": {"this_property": ["HSE06 single point with band energies (56 atoms, 24 k-points, bands at 4 k-points): 45 s on 32 vCPUs (Intel Xeon).", "r²SCAN single point, 2 runs (56 atoms): 16 s (20 k-points) and 34 s (80 k-points) on 16 vCPUs (Intel Xeon).", "r²SCAN single point with band energies, 2 runs (56 atoms, 20 k-points): 30 s (bands at 28 k-points) and 51 s (bands at 55 k-points) on 16 vCPUs (Intel Xeon).", "r²SCAN+SOC single point with band energies (56 atoms, 20 k-points, with a search for the band edges over many further k-points): 2.6 min on 16 vCPUs (Intel Xeon).", "Together these used 1.7 vCPU-hours.", "Of these, the runs added for a study of the band edges with spin–orbit coupling (methods run: r²SCAN, r²SCAN+SOC) used 77 vCPU-minutes.", "A calculation may also rest on runs that weren't added for it."]}}